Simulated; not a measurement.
{"material": "amorphous Sr₀.₈Al₀.₂O₀.₈N₀.₂ on 4H-SiC", "family": "amorphous insulators on GaN and silicon carbide", "design": {"channel": "4H-SiC", "host": "Sr", "guest": "Al", "share": 0.2, "nitrogen": 0.2}, "what": "one periodic stack of amorphous Sr₀.₈Al₀.₂O₀.₈N₀.₂ and 4H-SiC(0001), with two interfaces", "formula": "Al10Sr40C120H24N12O49Si120", "method": "Quenched from the melt with the learned potential PET-MAD, and partly relaxed in r²SCAN with the channel's inner planes held. The barriers use this stack's line-up, HSE06 edges for the channel, and dielectric-dependent PBE0 edges for the vibrating glass. The channel is two mirrored halves, whose backs are capped with hydrogen and face each other across a gap.", "check_against_measurements": {"summary": "Barriers for holes were compared with 18 photoemission values from three groups, mostly of simple oxides on GaN. A change of insulator within one group's values was 0.63 eV off, against 1.03 eV for predicting no change, but among the metal oxides alone it was hardly better than predicting no change. Barriers for electrons failed the same check (1.6 eV off, no better than no change), and oxynitrides, the interface's own dipole and the other properties are unchecked.", "properties": {"barrier for holes": {"bar": "missed, with an error in a change of 0.63 eV, where 0.5 was allowed and predicting no change gives 1.03", "least_change_taken_as_resolved": "0.65 eV"}}, "failed": {"barrier for electrons": "an error in a change of 1.63 eV, against a bar of 0.50 and 1.60 for predicting no change"}}, "known_limit": "Against 12 measured cases on GaN and SiC, ten of this method's conduction edges were within about 0.8 eV, as often high as low. MgO's was about 3 eV too low, and that of an oxide of Al and Ti 1.5 eV too high. So a change in the barrier for electrons between insulators was no better than predicting none.", "caveats": ["By our own rule, a cell is partly crystallised if its cations' strongest Bragg peak is over half a perfect crystal's. Glassy ones have 0.15 to 0.4 of it, and some lie between.", "The hybrid's gaps of these glasses can miss those of real films by about 2 eV either way. Silica's is 9.9 eV against a measured 8.9 (Afanas'ev and Stesmans, 2000), and MgO's barriers on GaN are 2.3 eV for holes and 0.1 for electrons, against a measured 1.2 and 2.8 (Supardan and colleagues, 2019)."], "quench_ps": 13.8, "partly_crystallised": false, "strongest_bragg_peak_of_the_cations": 0.244, "barriers_ev": {"electrons": -0.355, "holes": -0.173}, "r2scan_gap_at_one_k_point_ev": 0.603, "largest_force_left_ev_angstrom": 0.247, "structure_from_learned_potential": {"lattice_angstrom": [[9.228, 5.328, 0.0], [-9.228, 5.328, 0.0], [0.0, 0.0, 51.295]], "sites_fractional": [["Si", 0.999, 0.5022, 0.5366], ["Si", 0.171, 0.8365, 0.5364], ["Si", 0.0033, 0.0042, 0.536], ["Si", 0.1662, 0.3358, 0.5334], ["Si", 0.331, 0.666, 0.5342], ["Si", 0.3365, 0.1722, 0.5341], ["Si", 0.4971, 0.5012, 0.5333], ["Si", 0.6678, 0.8392, 0.5364], ["Si", 0.5023, 0.0046, 0.5255], ["Si", 0.6636, 0.3341, 0.536], ["Si", 0.8237, 0.6669, 0.535], ["Si", 0.8366, 0.1662, 0.5363], ["C", 0.1651, 0.6683, 0.5227], ["C", 0.3335, 0.0038, 0.5218], ["C", 0.1678, 0.1681, 0.5219], ["C", 0.3317, 0.5012, 0.5213], ["C", 0.4996, 0.8353, 0.5218], ["C", 0.5008, 0.3355, 0.5217], ["C", 0.6627, 0.6702, 0.5215], ["C", 0.836, 0.0016, 0.5229], ["C", 0.6713, 0.1713, 0.5222], ["C", 0.8311, 0.5013, 0.5235], ["C", 0.9999, 0.834, 0.5242], ["C", 0.9986, 0.3356, 0.5228], ["Si", 0.1653, 0.6663, 0.4858], ["Si", 0.332, 0.0002, 0.4844], ["Si", 0.1664, 0.1668, 0.4852], ["Si", 0.3327, 0.4999, 0.4849], ["Si", 0.5001, 0.8326, 0.4845], ["Si", 0.5004, 0.3342, 0.4852], ["Si", 0.6665, 0.6677, 0.4852], ["Si", 0.8344, 0.0001, 0.4859], ["Si", 0.6689, 0.1686, 0.4847], ["Si", 0.833, 0.5005, 0.4861], ["Si", 0.9995, 0.833, 0.4862], ["Si", 0.9997, 0.3338, 0.4857], ["C", 0.1667, 0.5, 0.473], ["C", 0.3333, 0.8333, 0.473], ["C", 0.1667, 1.0, 0.473], ["C", 0.3333, 0.3333, 0.473], ["C", 0.5, 0.6667, 0.473], ["C", 0.5, 0.1667, 0.473], ["C", 0.6667, 0.5, 0.473], ["C", 0.8333, 0.8333, 0.473], ["C", 0.6667, 1.0, 0.473], ["C", 0.8333, 0.3333, 0.473], ["C", 0.0, 0.6667, 0.473], ["C", 0.0, 0.1667, 0.473], ["Si", 0.1667, 0.5, 0.4361], ["Si", 0.3333, 0.8333, 0.4361], ["Si", 0.1667, 1.0, 0.4361], ["Si", 0.3333, 0.3333, 0.4361], ["Si", 0.5, 0.6667, 0.4361], ["Si", 0.5, 0.1667, 0.4361], ["Si", 0.6667, 0.5, 0.4361], ["Si", 0.8333, 0.8333, 0.4361], ["Si", 0.6667, 1.0, 0.4361], ["Si", 0.8333, 0.3333, 0.4361], ["Si", 0.0, 0.6667, 0.4361], ["Si", 0.0, 0.1667, 0.4361], ["C", 0.1667, 0.6667, 0.4238], ["C", 0.3333, 0.0, 0.4238], ["C", 0.1667, 0.1667, 0.4238], ["C", 0.3333, 0.5, 0.4238], ["C", 0.5, 0.8333, 0.4238], ["C", 0.5, 0.3333, 0.4238], ["C", 0.6667, 0.6667, 0.4238], ["C", 0.8333, 0.0, 0.4238], ["C", 0.6667, 0.1667, 0.4238], ["C", 0.8333, 0.5, 0.4238], ["C", 0.0, 0.8333, 0.4238], ["C", 0.0, 0.3333, 0.4238], ["Si", 0.1667, 0.6667, 0.387], ["Si", 0.3333, 0.0, 0.387], ["Si", 0.1667, 0.1667, 0.387], ["Si", 0.3333, 0.5, 0.387], ["Si", 0.5, 0.8333, 0.387], ["Si", 0.5, 0.3333, 0.387], ["Si", 0.6667, 0.6667, 0.387], ["Si", 0.8333, 0.0, 0.387], ["Si", 0.6667, 0.1667, 0.387], ["Si", 0.8333, 0.5, 0.387], ["Si", 0.0, 0.8333, 0.387], ["Si", 0.0, 0.3333, 0.387], ["C", 1.0, 0.5, 0.3748], ["C", 0.1667, 0.8333, 0.3748], ["C", 0.0, 0.0, 0.3748], ["C", 0.1667, 0.3333, 0.3748], ["C", 0.3333, 0.6667, 0.3748], ["C", 0.3333, 0.1667, 0.3748], ["C", 0.5, 0.5, 0.3748], ["C", 0.6667, 0.8333, 0.3748], ["C", 0.5, 1.0, 0.3748], ["C", 0.6667, 0.3333, 0.3748], ["C", 0.8333, 0.6667, 0.3748], ["C", 0.8333, 0.1667, 0.3748], ["Si", 1.0, 0.5, 0.3379], ["Si", 0.1667, 0.8333, 0.3379], ["Si", 0.0, 0.0, 0.3379], ["Si", 0.1667, 0.3333, 0.3379], ["Si", 0.3333, 0.6667, 0.3379], ["Si", 0.3333, 0.1667, 0.3379], ["Si", 0.5, 0.5, 0.3379], ["Si", 0.6667, 0.8333, 0.3379], ["Si", 0.5, 1.0, 0.3379], ["Si", 0.6667, 0.3333, 0.3379], ["Si", 0.8333, 0.6667, 0.3379], ["Si", 0.8333, 0.1667, 0.3379], ["C", 0.1667, 0.6667, 0.3256], ["C", 0.3333, 0.0, 0.3256], ["C", 0.1667, 0.1667, 0.3256], ["C", 0.3333, 0.5, 0.3256], ["C", 0.5, 0.8333, 0.3256], ["C", 0.5, 0.3333, 0.3256], ["C", 0.6667, 0.6667, 0.3256], ["C", 0.8333, 0.0, 0.3256], ["C", 0.6667, 0.1667, 0.3256], ["C", 0.8333, 0.5, 0.3256], ["C", 0.0, 0.8333, 0.3256], ["C", 0.0, 0.3333, 0.3256], ["H", 0.1667, 0.6667, 0.3047], ["H", 0.3333, 0.0, 0.3047], ["H", 0.1667, 0.1667, 0.3047], ["H", 0.3333, 0.5, 0.3047], ["H", 0.5, 0.8333, 0.3047], ["H", 0.5, 0.3333, 0.3047], ["H", 0.6667, 0.6667, 0.3047], ["H", 0.8333, 0.0, 0.3047], ["H", 0.6667, 0.1667, 0.3047], ["H", 0.8333, 0.5, 0.3047], ["H", 0.0, 0.8333, 0.3047], ["H", 0.0, 0.3333, 0.3047], ["Si", 0.9976, 0.5065, 0.9992], ["Si", 0.1966, 0.8483, 0.9988], ["Si", 0.0019, 0.9975, 0.9982], ["Si", 0.1679, 0.3372, 0.0062], ["Si", 0.3305, 0.6631, 0.0007], ["Si", 0.3377, 0.1751, 0.0011], ["Si", 0.5021, 0.5026, 0.999], ["Si", 0.6639, 0.833, 0.9988], ["Si", 0.4679, 0.9825, 0.0001], ["Si", 0.667, 0.3353, 0.9971], ["Si", 0.8359, 0.6701, 0.9999], ["Si", 0.8305, 0.1634, 0.9976], ["C", 0.167, 0.6679, 0.0119], ["C", 0.3319, 0.0126, 0.0159], ["C", 0.1654, 0.1677, 0.0121], ["C", 0.3357, 0.5008, 0.0136], ["C", 0.4955, 0.831, 0.0126], ["C", 0.5045, 0.3388, 0.0122], ["C", 0.6683, 0.6691, 0.0122], ["C", 0.835, 0.0002, 0.0111], ["C", 0.6585, 0.1604, 0.0089], ["C", 0.8315, 0.4997, 0.0121], ["C", 0.0095, 0.8357, 0.0105], ["C", 0.9971, 0.3358, 0.0111], ["Si", 0.1663, 0.6675, 0.0488], ["Si", 0.3332, 0.002, 0.0508], ["Si", 0.1663, 0.1658, 0.0496], ["Si", 0.3348, 0.5008, 0.05], ["Si", 0.4997, 0.8334, 0.049], ["Si", 0.502, 0.3346, 0.0487], ["Si", 0.667, 0.667, 0.0487], ["Si", 0.8332, 0.9995, 0.0482], ["Si", 0.6641, 0.1646, 0.0476], ["Si", 0.8324, 0.4998, 0.0487], ["Si", 0.0024, 0.8339, 0.0481], ["Si", 0.9987, 0.3337, 0.0492], ["C", 0.1667, 0.5, 0.0613], ["C", 0.3333, 0.8333, 0.0613], ["C", 0.1667, 1.0, 0.0613], ["C", 0.3333, 0.3333, 0.0613], ["C", 0.5, 0.6667, 0.0613], ["C", 0.5, 0.1667, 0.0613], ["C", 0.6667, 0.5, 0.0613], ["C", 0.8333, 0.8333, 0.0613], ["C", 0.6667, 1.0, 0.0613], ["C", 0.8333, 0.3333, 0.0613], ["C", 0.0, 0.6667, 0.0613], ["C", 0.0, 0.1667, 0.0613], ["Si", 0.1667, 0.5, 0.0982], ["Si", 0.3333, 0.8333, 0.0982], ["Si", 0.1667, 1.0, 0.0982], ["Si", 0.3333, 0.3333, 0.0982], ["Si", 0.5, 0.6667, 0.0982], ["Si", 0.5, 0.1667, 0.0982], ["Si", 0.6667, 0.5, 0.0982], ["Si", 0.8333, 0.8333, 0.0982], ["Si", 0.6667, 1.0, 0.0982], ["Si", 0.8333, 0.3333, 0.0982], ["Si", 0.0, 0.6667, 0.0982], ["Si", 0.0, 0.1667, 0.0982], ["C", 0.1667, 0.6667, 0.1105], ["C", 0.3333, 0.0, 0.1105], ["C", 0.1667, 0.1667, 0.1105], ["C", 0.3333, 0.5, 0.1105], ["C", 0.5, 0.8333, 0.1105], ["C", 0.5, 0.3333, 0.1105], ["C", 0.6667, 0.6667, 0.1105], ["C", 0.8333, 0.0, 0.1105], ["C", 0.6667, 0.1667, 0.1105], ["C", 0.8333, 0.5, 0.1105], ["C", 0.0, 0.8333, 0.1105], ["C", 0.0, 0.3333, 0.1105], ["Si", 0.1667, 0.6667, 0.1473], ["Si", 0.3333, 0.0, 0.1473], ["Si", 0.1667, 0.1667, 0.1473], ["Si", 0.3333, 0.5, 0.1473], ["Si", 0.5, 0.8333, 0.1473], ["Si", 0.5, 0.3333, 0.1473], ["Si", 0.6667, 0.6667, 0.1473], ["Si", 0.8333, 0.0, 0.1473], ["Si", 0.6667, 0.1667, 0.1473], ["Si", 0.8333, 0.5, 0.1473], ["Si", 0.0, 0.8333, 0.1473], ["Si", 0.0, 0.3333, 0.1473], ["C", 1.0, 0.5, 0.1594], ["C", 0.1667, 0.8333, 0.1594], ["C", 0.0, 0.0, 0.1594], ["C", 0.1667, 0.3333, 0.1594], ["C", 0.3333, 0.6667, 0.1594], ["C", 0.3333, 0.1667, 0.1594], ["C", 0.5, 0.5, 0.1594], ["C", 0.6667, 0.8333, 0.1594], ["C", 0.5, 1.0, 0.1594], ["C", 0.6667, 0.3333, 0.1594], ["C", 0.8333, 0.6667, 0.1594], ["C", 0.8333, 0.1667, 0.1594], ["Si", 1.0, 0.5, 0.1963], ["Si", 0.1667, 0.8333, 0.1963], ["Si", 0.0, 0.0, 0.1963], ["Si", 0.1667, 0.3333, 0.1963], ["Si", 0.3333, 0.6667, 0.1963], ["Si", 0.3333, 0.1667, 0.1963], ["Si", 0.5, 0.5, 0.1963], ["Si", 0.6667, 0.8333, 0.1963], ["Si", 0.5, 1.0, 0.1963], ["Si", 0.6667, 0.3333, 0.1963], ["Si", 0.8333, 0.6667, 0.1963], ["Si", 0.8333, 0.1667, 0.1963], ["C", 0.1667, 0.6667, 0.2086], ["C", 0.3333, 0.0, 0.2086], ["C", 0.1667, 0.1667, 0.2086], ["C", 0.3333, 0.5, 0.2086], ["C", 0.5, 0.8333, 0.2086], ["C", 0.5, 0.3333, 0.2086], ["C", 0.6667, 0.6667, 0.2086], ["C", 0.8333, 0.0, 0.2086], ["C", 0.6667, 0.1667, 0.2086], ["C", 0.8333, 0.5, 0.2086], ["C", 0.0, 0.8333, 0.2086], ["C", 0.0, 0.3333, 0.2086], ["H", 0.1667, 0.6667, 0.2295], ["H", 0.3333, 0.0, 0.2295], ["H", 0.1667, 0.1667, 0.2295], ["H", 0.3333, 0.5, 0.2295], ["H", 0.5, 0.8333, 0.2295], ["H", 0.5, 0.3333, 0.2295], ["H", 0.6667, 0.6667, 0.2295], ["H", 0.8333, 0.0, 0.2295], ["H", 0.6667, 0.1667, 0.2295], ["H", 0.8333, 0.5, 0.2295], ["H", 0.0, 0.8333, 0.2295], ["H", 0.0, 0.3333, 0.2295], ["Sr", 0.0096, 0.3758, 0.8244], ["Sr", 0.5144, 0.3676, 0.7342], ["O", 0.6492, 0.3165, 0.5672], ["O", 0.7737, 0.0146, 0.9138], ["N", 0.6472, 0.8225, 0.9663], ["N", 0.2964, 0.0087, 0.6675], ["O", 0.3984, 0.4037, 0.8623], ["O", 0.9999, 0.5034, 0.5686], ["Sr", 0.457, 0.8987, 0.5854], ["Sr", 0.3343, 0.8632, 0.8242], ["N", 0.0525, 0.0371, 0.8996], ["Sr", 0.0831, 0.2274, 0.9464], ["O", 0.1991, 0.6171, 0.8432], ["Sr", 0.8109, 0.3066, 0.5988], ["N", 0.7707, 0.3604, 0.8449], ["N", 0.1584, 0.8413, 0.7434], ["Sr", 0.0849, 0.2604, 0.7603], ["O", 0.8011, 0.9812, 0.6732], ["O", 0.4705, 0.8557, 0.7871], ["Sr", 0.7589, 0.6618, 0.6481], ["N", 0.4869, 0.4978, 0.9657], ["Sr", 0.6063, 0.3759, 0.8818], ["Sr", 0.2262, 0.3617, 0.652], ["Sr", 0.3423, 0.4554, 0.9033], ["O", 0.5851, 0.014, 0.8442], ["O", 0.9688, 0.8698, 0.6277], ["N", 0.6703, 0.3518, 0.9632], ["Al", 0.9122, 0.0798, 0.8904], ["O", 0.1965, 0.8552, 0.5674], ["O", 0.5953, 0.6238, 0.6129], ["Al", 0.7234, 0.1828, 0.8599], ["O", 0.4585, 0.7003, 0.9216], ["O", 0.2418, 0.231, 0.6119], ["Sr", 0.2228, 0.8025, 0.6979], ["O", 0.3459, 0.1894, 0.9693], ["O", 0.9808, 0.9805, 0.7289], ["O", 0.0998, 0.4073, 0.9159], ["O", 0.7925, 0.6639, 0.5667], ["Sr", 0.5942, 0.9873, 0.946], ["Sr", 0.5244, 0.3692, 0.6007], ["Al", 0.1878, 0.1891, 0.5795], ["O", 0.6214, 0.6537, 0.7301], ["N", 0.875, 0.5478, 0.9154], ["Sr", 0.4599, 0.9991, 0.7444], ["O", 0.2552, 0.1635, 0.7564], ["Al", 0.8359, 0.5267, 0.9503], ["O", 0.2419, 0.505, 0.7483], ["O", 0.3338, 0.1762, 0.5661], ["O", 0.2566, 0.5993, 0.6697], ["O", 0.7618, 0.1342, 0.7487], ["Sr", 0.7721, 0.1706, 0.659], ["Sr", 0.4381, 0.8451, 0.6526], ["O", 0.8335, 0.1588, 0.5674], ["Sr", 0.0228, 0.9661, 0.6743], ["Sr", 0.7249, 0.9334, 0.7176], ["O", 0.1717, 0.3304, 0.5654], ["Sr", 0.728, 0.4575, 0.8031], ["O", 0.9919, 0.3338, 0.6349], ["Sr", 0.0372, 0.5779, 0.6509], ["N", 0.3355, 0.9028, 0.9727], ["O", 0.1807, 0.3008, 0.8102], ["Sr", 0.6806, 0.0699, 0.7995], ["O", 0.4624, 0.8359, 0.7118], ["O", 0.5111, 0.1787, 0.7101], ["Al", 0.4977, 0.3443, 0.9527], ["Sr", 0.501, 0.901, 0.8868], ["Sr", 0.9838, 0.7006, 0.5938], ["O", 0.9577, 0.7109, 0.6826], ["Sr", 0.8646, 0.6938, 0.7252], ["O", 0.2703, 0.8604, 0.9027], ["N", 0.9076, 0.1913, 0.8642], ["O", 0.8434, 0.1713, 0.966], ["Sr", 0.2253, 0.9844, 0.6217], ["O", 0.4978, 0.503, 0.5651], ["Al", 0.394, 0.1768, 0.6855], ["O", 0.2262, 0.007, 0.8369], ["O", 0.2418, 0.7537, 0.6196], ["Sr", 0.1858, 0.6613, 0.9352], ["O", 0.4336, 0.3019, 0.9208], ["O", 0.3385, 0.669, 0.5653], ["Sr", 0.3558, 0.2158, 0.7986], ["O", 0.6017, 0.2322, 0.7771], ["Sr", 0.381, 0.5739, 0.7062], ["Sr", 0.8376, 0.9905, 0.6026], ["Sr", 0.2613, 0.0403, 0.9302], ["O", 0.9854, 0.5138, 0.9673], ["O", 0.6272, 0.0412, 0.6224], ["Sr", 0.484, 0.6542, 0.7667], ["O", 0.8067, 0.4968, 0.6252], ["Sr", 0.8372, 0.8345, 0.9345], ["O", 0.3242, 0.6336, 0.9696], ["O", 0.0279, 0.0281, 0.5684], ["Sr", 0.0947, 0.855, 0.8743], ["O", 0.6352, 0.1667, 0.8916], ["N", 0.3645, 0.3307, 0.6885], ["Sr", 0.0907, 0.5976, 0.7597], ["O", 0.0175, 0.0017, 0.9666], ["O", 0.9143, 0.3601, 0.783], ["O", 0.8125, 0.4668, 0.7458], ["N", 0.6562, 0.8379, 0.5691], ["Al", 0.7716, 0.2971, 0.7587], ["Sr", 0.3816, 0.5296, 0.8271], ["Sr", 0.1661, 0.1826, 0.8525], ["O", 0.8402, 0.671, 0.9681], ["Al", 0.6309, 0.6674, 0.5799], ["O", 0.5223, 0.4871, 0.7954], ["Sr", 0.1941, 0.5131, 0.5964], ["Al", 0.4871, 0.6607, 0.954], ["Sr", 0.8246, 0.2842, 0.9244], ["Sr", 0.0074, 0.4886, 0.8784], ["Al", 0.1381, 0.9967, 0.7422]]}, "structure_after_r2scan": {"lattice_angstrom": [[9.228, 5.328, 0.0], [-9.228, 5.328, 0.0], [0.0, 0.0, 51.295]], "sites_fractional": [["Si", 0.9993, 0.4995, 0.5365], ["Si", 0.1717, 0.8342, 0.536], ["Si", 0.0032, 0.0014, 0.5355], ["Si", 0.1667, 0.3323, 0.5335], ["Si", 0.33, 0.6627, 0.5339], ["Si", 0.3373, 0.1705, 0.5335], ["Si", 0.4981, 0.4997, 0.533], ["Si", 0.6683, 0.8374, 0.5359], ["Si", 0.5019, 0.0028, 0.5252], ["Si", 0.6638, 0.3321, 0.5358], ["Si", 0.8252, 0.6657, 0.5349], ["Si", 0.8368, 0.164, 0.5361], ["C", 0.165, 0.6658, 0.5224], ["C", 0.3338, 0.0022, 0.5215], ["C", 0.1679, 0.1658, 0.5216], ["C", 0.3318, 0.4985, 0.5213], ["C", 0.4992, 0.8335, 0.5218], ["C", 0.5016, 0.3343, 0.5216], ["C", 0.6638, 0.6686, 0.5214], ["C", 0.8363, 0.0001, 0.5226], ["C", 0.6711, 0.169, 0.5222], ["C", 0.8319, 0.4998, 0.5236], ["C", 0.0005, 0.8322, 0.5239], ["C", 0.9995, 0.3335, 0.5229], ["Si", 0.1651, 0.6656, 0.4858], ["Si", 0.3322, 0.0, 0.4843], ["Si", 0.1665, 0.1667, 0.4852], ["Si", 0.3324, 0.4993, 0.485], ["Si", 0.5, 0.8324, 0.4845], ["Si", 0.5006, 0.3341, 0.4852], ["Si", 0.6667, 0.6674, 0.4852], ["Si", 0.8346, 0.9998, 0.4859], ["Si", 0.6688, 0.1682, 0.4846], ["Si", 0.8331, 0.5003, 0.4862], ["Si", 0.9995, 0.8325, 0.4862], ["Si", 0.0, 0.3334, 0.4859], ["C", 0.1667, 0.5, 0.473], ["C", 0.3333, 0.8333, 0.473], ["C", 0.1667, 1.0, 0.473], ["C", 0.3333, 0.3333, 0.473], ["C", 0.5, 0.6667, 0.473], ["C", 0.5, 0.1667, 0.473], ["C", 0.6667, 0.5, 0.473], ["C", 0.8333, 0.8333, 0.473], ["C", 0.6667, 1.0, 0.473], ["C", 0.8333, 0.3333, 0.473], ["C", 0.0, 0.6667, 0.473], ["C", 0.0, 0.1667, 0.473], ["Si", 0.1667, 0.5, 0.4361], ["Si", 0.3333, 0.8333, 0.4361], ["Si", 0.1667, 1.0, 0.4361], ["Si", 0.3333, 0.3333, 0.4361], ["Si", 0.5, 0.6667, 0.4361], ["Si", 0.5, 0.1667, 0.4361], ["Si", 0.6667, 0.5, 0.4361], ["Si", 0.8333, 0.8333, 0.4361], ["Si", 0.6667, 1.0, 0.4361], ["Si", 0.8333, 0.3333, 0.4361], ["Si", 0.0, 0.6667, 0.4361], ["Si", 0.0, 0.1667, 0.4361], ["C", 0.1667, 0.6667, 0.4238], ["C", 0.3333, 0.0, 0.4238], ["C", 0.1667, 0.1667, 0.4238], ["C", 0.3333, 0.5, 0.4238], ["C", 0.5, 0.8333, 0.4238], ["C", 0.5, 0.3333, 0.4238], ["C", 0.6667, 0.6667, 0.4238], ["C", 0.8333, 0.0, 0.4238], ["C", 0.6667, 0.1667, 0.4238], ["C", 0.8333, 0.5, 0.4238], ["C", 0.0, 0.8333, 0.4238], ["C", 0.0, 0.3333, 0.4238], ["Si", 0.1667, 0.6667, 0.387], ["Si", 0.3333, 0.0, 0.387], ["Si", 0.1667, 0.1667, 0.387], ["Si", 0.3333, 0.5, 0.387], ["Si", 0.5, 0.8333, 0.387], ["Si", 0.5, 0.3333, 0.387], ["Si", 0.6667, 0.6667, 0.387], ["Si", 0.8333, 0.0, 0.387], ["Si", 0.6667, 0.1667, 0.387], ["Si", 0.8333, 0.5, 0.387], ["Si", 0.0, 0.8333, 0.387], ["Si", 0.0, 0.3333, 0.387], ["C", 1.0, 0.5, 0.3748], ["C", 0.1667, 0.8333, 0.3748], ["C", 0.0, 0.0, 0.3748], ["C", 0.1667, 0.3333, 0.3748], ["C", 0.3333, 0.6667, 0.3748], ["C", 0.3333, 0.1667, 0.3748], ["C", 0.5, 0.5, 0.3748], ["C", 0.6667, 0.8333, 0.3748], ["C", 0.5, 1.0, 0.3748], ["C", 0.6667, 0.3333, 0.3748], ["C", 0.8333, 0.6667, 0.3748], ["C", 0.8333, 0.1667, 0.3748], ["Si", 1.0, 0.5, 0.3379], ["Si", 0.1667, 0.8333, 0.3379], ["Si", 0.0, 0.0, 0.3379], ["Si", 0.1667, 0.3333, 0.3379], ["Si", 0.3333, 0.6667, 0.3379], ["Si", 0.3333, 0.1667, 0.3379], ["Si", 0.5, 0.5, 0.3379], ["Si", 0.6667, 0.8333, 0.3379], ["Si", 0.5, 1.0, 0.3379], ["Si", 0.6667, 0.3333, 0.3379], ["Si", 0.8333, 0.6667, 0.3379], ["Si", 0.8333, 0.1667, 0.3379], ["C", 0.1667, 0.6667, 0.3256], ["C", 0.3333, 0.0, 0.3256], ["C", 0.1667, 0.1667, 0.3256], ["C", 0.3333, 0.5, 0.3256], ["C", 0.5, 0.8333, 0.3256], ["C", 0.5, 0.3333, 0.3256], ["C", 0.6667, 0.6667, 0.3256], ["C", 0.8333, 0.0, 0.3256], ["C", 0.6667, 0.1667, 0.3256], ["C", 0.8333, 0.5, 0.3256], ["C", 0.0, 0.8333, 0.3256], ["C", 0.0, 0.3333, 0.3256], ["H", 0.1667, 0.6667, 0.3047], ["H", 0.3333, 0.0, 0.3047], ["H", 0.1667, 0.1667, 0.3047], ["H", 0.3333, 0.5, 0.3047], ["H", 0.5, 0.8333, 0.3047], ["H", 0.5, 0.3333, 0.3047], ["H", 0.6667, 0.6667, 0.3047], ["H", 0.8333, 0.0, 0.3047], ["H", 0.6667, 0.1667, 0.3047], ["H", 0.8333, 0.5, 0.3047], ["H", 0.0, 0.8333, 0.3047], ["H", 0.0, 0.3333, 0.3047], ["Si", 0.9982, 0.5042, 0.9992], ["Si", 0.1953, 0.8465, 0.9989], ["Si", 0.0003, 0.995, 0.9985], ["Si", 0.1677, 0.3365, 0.0086], ["Si", 0.3309, 0.6628, 0.0008], ["Si", 0.337, 0.1726, 0.0012], ["Si", 0.5018, 0.4997, 0.9986], ["Si", 0.6644, 0.8317, 0.999], ["Si", 0.4679, 0.9812, 1.0], ["Si", 0.6674, 0.3326, 0.9967], ["Si", 0.836, 0.667, 0.9996], ["Si", 0.8339, 0.162, 0.9975], ["C", 0.1668, 0.6664, 0.0118], ["C", 0.3317, 0.0112, 0.0159], ["C", 0.1651, 0.1668, 0.012], ["C", 0.3366, 0.5002, 0.0136], ["C", 0.4959, 0.8304, 0.0126], ["C", 0.5042, 0.3362, 0.0119], ["C", 0.6683, 0.6666, 0.0119], ["C", 0.835, 0.9987, 0.0113], ["C", 0.6603, 0.1589, 0.0083], ["C", 0.8317, 0.4977, 0.0119], ["C", 0.0085, 0.8335, 0.0104], ["C", 0.9977, 0.3346, 0.0113], ["Si", 0.166, 0.6674, 0.0487], ["Si", 0.3334, 0.002, 0.0507], ["Si", 0.1662, 0.1656, 0.0498], ["Si", 0.3352, 0.501, 0.0502], ["Si", 0.4996, 0.8334, 0.0489], ["Si", 0.5022, 0.3344, 0.0486], ["Si", 0.6671, 0.6662, 0.0485], ["Si", 0.8328, 0.9989, 0.0482], ["Si", 0.664, 0.1637, 0.0474], ["Si", 0.8324, 0.4996, 0.0486], ["Si", 0.0019, 0.833, 0.0481], ["Si", 0.9985, 0.3334, 0.0495], ["C", 0.1667, 0.5, 0.0613], ["C", 0.3333, 0.8333, 0.0613], ["C", 0.1667, 1.0, 0.0613], ["C", 0.3333, 0.3333, 0.0613], ["C", 0.5, 0.6667, 0.0613], ["C", 0.5, 0.1667, 0.0613], ["C", 0.6667, 0.5, 0.0613], ["C", 0.8333, 0.8333, 0.0613], ["C", 0.6667, 1.0, 0.0613], ["C", 0.8333, 0.3333, 0.0613], ["C", 0.0, 0.6667, 0.0613], ["C", 0.0, 0.1667, 0.0613], ["Si", 0.1667, 0.5, 0.0982], ["Si", 0.3333, 0.8333, 0.0982], ["Si", 0.1667, 1.0, 0.0982], ["Si", 0.3333, 0.3333, 0.0982], ["Si", 0.5, 0.6667, 0.0982], ["Si", 0.5, 0.1667, 0.0982], ["Si", 0.6667, 0.5, 0.0982], ["Si", 0.8333, 0.8333, 0.0982], ["Si", 0.6667, 1.0, 0.0982], ["Si", 0.8333, 0.3333, 0.0982], ["Si", 0.0, 0.6667, 0.0982], ["Si", 0.0, 0.1667, 0.0982], ["C", 0.1667, 0.6667, 0.1105], ["C", 0.3333, 0.0, 0.1105], ["C", 0.1667, 0.1667, 0.1105], ["C", 0.3333, 0.5, 0.1105], ["C", 0.5, 0.8333, 0.1105], ["C", 0.5, 0.3333, 0.1105], ["C", 0.6667, 0.6667, 0.1105], ["C", 0.8333, 0.0, 0.1105], ["C", 0.6667, 0.1667, 0.1105], ["C", 0.8333, 0.5, 0.1105], ["C", 0.0, 0.8333, 0.1105], ["C", 0.0, 0.3333, 0.1105], ["Si", 0.1667, 0.6667, 0.1473], ["Si", 0.3333, 0.0, 0.1473], ["Si", 0.1667, 0.1667, 0.1473], ["Si", 0.3333, 0.5, 0.1473], ["Si", 0.5, 0.8333, 0.1473], ["Si", 0.5, 0.3333, 0.1473], ["Si", 0.6667, 0.6667, 0.1473], ["Si", 0.8333, 0.0, 0.1473], ["Si", 0.6667, 0.1667, 0.1473], ["Si", 0.8333, 0.5, 0.1473], ["Si", 0.0, 0.8333, 0.1473], ["Si", 0.0, 0.3333, 0.1473], ["C", 1.0, 0.5, 0.1594], ["C", 0.1667, 0.8333, 0.1594], ["C", 0.0, 0.0, 0.1594], ["C", 0.1667, 0.3333, 0.1594], ["C", 0.3333, 0.6667, 0.1594], ["C", 0.3333, 0.1667, 0.1594], ["C", 0.5, 0.5, 0.1594], ["C", 0.6667, 0.8333, 0.1594], ["C", 0.5, 1.0, 0.1594], ["C", 0.6667, 0.3333, 0.1594], ["C", 0.8333, 0.6667, 0.1594], ["C", 0.8333, 0.1667, 0.1594], ["Si", 1.0, 0.5, 0.1963], ["Si", 0.1667, 0.8333, 0.1963], ["Si", 0.0, 0.0, 0.1963], ["Si", 0.1667, 0.3333, 0.1963], ["Si", 0.3333, 0.6667, 0.1963], ["Si", 0.3333, 0.1667, 0.1963], ["Si", 0.5, 0.5, 0.1963], ["Si", 0.6667, 0.8333, 0.1963], ["Si", 0.5, 1.0, 0.1963], ["Si", 0.6667, 0.3333, 0.1963], ["Si", 0.8333, 0.6667, 0.1963], ["Si", 0.8333, 0.1667, 0.1963], ["C", 0.1667, 0.6667, 0.2086], ["C", 0.3333, 0.0, 0.2086], ["C", 0.1667, 0.1667, 0.2086], ["C", 0.3333, 0.5, 0.2086], ["C", 0.5, 0.8333, 0.2086], ["C", 0.5, 0.3333, 0.2086], ["C", 0.6667, 0.6667, 0.2086], ["C", 0.8333, 0.0, 0.2086], ["C", 0.6667, 0.1667, 0.2086], ["C", 0.8333, 0.5, 0.2086], ["C", 0.0, 0.8333, 0.2086], ["C", 0.0, 0.3333, 0.2086], ["H", 0.1667, 0.6667, 0.2295], ["H", 0.3333, 0.0, 0.2295], ["H", 0.1667, 0.1667, 0.2295], ["H", 0.3333, 0.5, 0.2295], ["H", 0.5, 0.8333, 0.2295], ["H", 0.5, 0.3333, 0.2295], ["H", 0.6667, 0.6667, 0.2295], ["H", 0.8333, 0.0, 0.2295], ["H", 0.6667, 0.1667, 0.2295], ["H", 0.8333, 0.5, 0.2295], ["H", 0.0, 0.8333, 0.2295], ["H", 0.0, 0.3333, 0.2295], ["Sr", 0.0224, 0.3126, 0.824], ["Sr", 0.5132, 0.3171, 0.745], ["O", 0.6491, 0.3124, 0.567], ["O", 0.7745, 0.9967, 0.9133], ["N", 0.648, 0.8223, 0.9665], ["N", 0.2967, 0.9423, 0.6718], ["O", 0.4518, 0.4143, 0.8646], ["O", 0.0004, 0.4985, 0.5685], ["Sr", 0.4556, 0.8918, 0.5845], ["Sr", 0.335, 0.8197, 0.8269], ["N", 0.0564, 0.0144, 0.9016], ["Sr", 0.1272, 0.231, 0.9473], ["O", 0.2101, 0.5679, 0.8403], ["Sr", 0.8043, 0.2966, 0.5993], ["N", 0.7905, 0.3488, 0.8465], ["N", 0.1394, 0.7678, 0.7466], ["Sr", 0.05, 0.1797, 0.7454], ["O", 0.7734, 0.9076, 0.6729], ["O", 0.474, 0.7964, 0.7906], ["Sr", 0.765, 0.6693, 0.6476], ["N", 0.4833, 0.4924, 0.965], ["Sr", 0.6423, 0.3808, 0.8851], ["Sr", 0.1798, 0.3027, 0.6513], ["Sr", 0.3689, 0.4663, 0.9028], ["O", 0.5985, 0.9984, 0.8457], ["O", 0.9814, 0.8671, 0.6292], ["N", 0.6686, 0.3461, 0.9627], ["Al", 0.9204, 0.0613, 0.8914], ["O", 0.1998, 0.8522, 0.5669], ["O", 0.6008, 0.6251, 0.6125], ["Al", 0.735, 0.1699, 0.8616], ["O", 0.4647, 0.6992, 0.9219], ["O", 0.2417, 0.2171, 0.6118], ["Sr", 0.2167, 0.7316, 0.702], ["O", 0.3403, 0.186, 0.9692], ["O", 0.9573, 0.9028, 0.73], ["O", 0.1223, 0.4009, 0.9161], ["O", 0.7965, 0.6646, 0.5666], ["Sr", 0.6084, 0.9977, 0.9465], ["Sr", 0.524, 0.368, 0.5998], ["Al", 0.1879, 0.1778, 0.5793], ["O", 0.5986, 0.5694, 0.7281], ["N", 0.886, 0.5386, 0.9152], ["Sr", 0.4482, 0.9429, 0.7477], ["O", 0.2081, 0.0857, 0.7604], ["Al", 0.8379, 0.5172, 0.95], ["O", 0.2162, 0.4371, 0.7449], ["O", 0.3361, 0.1733, 0.5655], ["O", 0.2471, 0.5521, 0.6687], ["O", 0.7611, 0.0871, 0.7397], ["Sr", 0.7487, 0.111, 0.6613], ["Sr", 0.4189, 0.7975, 0.6503], ["O", 0.8326, 0.1556, 0.5673], ["Sr", 0.0241, 0.9279, 0.6798], ["Sr", 0.7028, 0.8568, 0.7173], ["O", 0.173, 0.3219, 0.5655], ["Sr", 0.7114, 0.3896, 0.8038], ["O", 0.9553, 0.2844, 0.6366], ["Sr", 0.0186, 0.5445, 0.6511], ["N", 0.3349, 0.9006, 0.9728], ["O", 0.2098, 0.263, 0.8223], ["Sr", 0.686, 0.011, 0.8029], ["O", 0.4433, 0.7522, 0.7214], ["O", 0.4728, 0.1287, 0.7166], ["Al", 0.4955, 0.3373, 0.9527], ["Sr", 0.5118, 0.8945, 0.8886], ["Sr", 0.9903, 0.699, 0.594], ["O", 0.948, 0.6624, 0.6836], ["Sr", 0.8484, 0.6198, 0.7259], ["O", 0.2705, 0.8437, 0.9023], ["N", 0.9176, 0.1789, 0.8667], ["O", 0.8543, 0.1704, 0.9659], ["Sr", 0.2351, 0.9746, 0.6267], ["O", 0.5005, 0.5033, 0.5649], ["Al", 0.3536, 0.1056, 0.6914], ["O", 0.2225, 0.9618, 0.84], ["O", 0.2309, 0.7303, 0.6189], ["Sr", 0.1873, 0.6474, 0.9346], ["O", 0.4255, 0.2879, 0.921], ["O", 0.3372, 0.663, 0.5649], ["Sr", 0.3141, 0.1459, 0.8017], ["O", 0.6033, 0.1587, 0.778], ["Sr", 0.3599, 0.4908, 0.7046], ["Sr", 0.8372, 0.9869, 0.6017], ["Sr", 0.2644, 0.0194, 0.9315], ["O", 0.9861, 0.5053, 0.9672], ["O", 0.613, 0.0122, 0.6227], ["Sr", 0.4568, 0.6045, 0.7622], ["O", 0.8106, 0.4954, 0.6236], ["Sr", 0.8412, 0.8345, 0.9363], ["O", 0.3266, 0.6316, 0.9697], ["O", 0.0263, 0.0217, 0.5679], ["Sr", 0.0727, 0.8157, 0.8775], ["O", 0.6464, 0.1575, 0.8932], ["N", 0.2621, 0.2134, 0.6892], ["Sr", 0.0767, 0.5268, 0.7641], ["O", 0.0193, 0.9998, 0.9671], ["O", 0.9104, 0.26, 0.7818], ["O", 0.8095, 0.4063, 0.7512], ["N", 0.6557, 0.8356, 0.5686], ["Al", 0.7695, 0.2271, 0.7589], ["Sr", 0.4053, 0.4992, 0.8263], ["Sr", 0.2293, 0.1688, 0.8627], ["O", 0.8428, 0.6631, 0.9676], ["Al", 0.635, 0.6671, 0.5795], ["O", 0.5066, 0.4152, 0.7907], ["Sr", 0.1946, 0.5063, 0.5955], ["Al", 0.4898, 0.661, 0.9543], ["Sr", 0.8573, 0.2822, 0.924], ["Sr", 0.0254, 0.4643, 0.8749], ["Al", 0.1088, 0.917, 0.7463]]}, "definitions": "The barrier for holes is the channel's valence edge less the insulator's, and that for electrons is the insulator's conduction edge less the channel's. By our own rule, the glass's valence edge passes over one filled level for every 20 anions, which in oxides usually puts it 0.2 to 0.7 eV under the highest, and with nitrogen can put it further. Its conduction edge passes over up to as many empty levels that are spread over fewer than ten atoms.", "run_times": ["r²SCAN and HSE06 on the channel's crystal (8 atoms): 8 s on 16 vCPUs (Intel Xeon).", "melt, quench and vibrations of the glass with PET-MAD, 6 runs (110 atoms): 1,805 to 2,743 s each on 4 vCPUs (AMD EPYC).", "r²SCAN relaxation of the glass in the DFT code, 5 runs (110 atoms): 132 to 558 s each on 16 vCPUs (AMD EPYC, Intel Xeon).", "levels of the glass in the DFT code, once with HSE06 and twice with dielectric-dependent PBE0, 5 runs (110 atoms): 309 to 393 s each on 16 vCPUs (AMD EPYC).", "r²SCAN relaxation of the glass in the DFT code, with no result: 374 s on 16 vCPUs (Intel Xeon).", "melt and quench of the insulator on the channel with PET-MAD, 10 runs (279 atoms): 952 to 2,575 s each on 16 vCPUs (AMD EPYC).", "r²SCAN relaxation of the stack in the DFT code, 10 runs (375 atoms): 271 to 1,254 s each on 16 vCPUs (AMD EPYC, Intel Xeon)."]}